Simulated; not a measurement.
{"property": "formation energy and charge levels of a defect in a 2D semiconductor or insulator", "host": "monolayer WSe₂ (2H)", "formula": "WSe2", "defect": "Sr on a site of W", "symbol": "Sr_W", "series": ["Atoms on a site of W, in monolayer WSe₂, with what is put in changing", "Monolayers with Sr on the site of a cation, with the host changing"], "method": "Plane-wave PAW DFT in our DFT code, on a free-standing monolayer that repeats only in its plane, with no symmetry and no vibrations. r²SCAN+rVV10 made 70 rough relaxations in a cell of 48 sites at one k-point, from different sites, remade bonds, random moves and net spins, and from the lowest neutral shapes among 120 relaxations in a learned potential. The search had no starts from the learned potential PET-MAD. In 3,051 other cases its starts gave a neutral form over 0.1 eV (4% of a typical gap) below the other first starts' in 1.0%, and such a form of another defect in 2.4%. That test covered only neutral states. r²SCAN+rVV10 relaxed the lowest few at each charge in the main cell of 108 sites at Γ, and HSE06, which has no dispersion here, relaxed the lowest few of those, and each charge's shape at the next. r²SCAN+rVV10 also tried HSE06's lowest. rev-vdW-DF2 relaxed only r²SCAN+rVV10's lowest, or failing that HSE06's. Each of these three functionals has its own lattice, which is held. Forces were brought under 0.025 eV/Å. The charges from −2 to +2 were tried. The screened hybrid is a single point on HSE06's structure. It is r²SCAN with a share of exact exchange that follows the sheet's calculated screening, from 6% at short range to 100% at long range. Spin–orbit coupling is only in the values that name it, which are single points with any moment along the normal. Each listed charge's lowest state in the main cell was tested by our DFT code's search for lower electronic states. A charged cell is corrected to a lone defect by our own form of the dielectric-slab correction (after Komsa and others, Phys. Rev. X 4, 031044), with r²SCAN+rVV10's static polarisabilities and the far atoms' potentials.", "lab_check_and_known_error": "This kind missed its lab check for levels, sites and ionisation energies, and passed it for the type of doping. The levels were measured by tunnelling in Mo and W dichalcogenides on substrates, while these sheets are free, and are themselves uncertain by 0.1 to 0.35 eV. With spin–orbit shifts added, HSE06's one-electron levels missed 21 measured depths by 0.30 eV on average (14% of the gap, against a mark of 10%), mostly by being shallower, and ordered 87% of clearly different pairs rightly. Its charge transition levels missed 12 by 0.29 eV (15%), the screened hybrid's by 0.27 (14%), and both ordered only 55% rightly. HSE06 had the measured type of doping in 24 of 26 cases, and the site, shape or spin in 10 of 14, some of them measured on thicker crystals, and two hosts' ionisation energies missed by 3% on average. Before doubtful measurements were set aside those were 25 of 29, 10 of 15 and, for three hosts, 6%. No formation energy was checked against a measurement. In r²SCAN+rVV10, and mostly in Mo and W dichalcogenides, a cell about twice as large moved formation energies and levels by 0.02 eV on average (under 1% of the mean energy or gap), though a shallow carrier's can move by 0.2. In that functional VASP repeated 49 formation energies to 0.02 eV on average (0.7% of their mean size), and 99 levels to under 0.01 eV (0.3% of the gap). In 59 cases from across this kind, a search with three times the starts found an HSE06 state that was over 0.1 eV lower (4% of a typical gap) at 10 of 195 charges, by up to 0.85 eV, though at none in a Mo or W dichalcogenide.", "definitions": "A defect counts as named while its guests stay near their sites and no other atom leaves its own by most of a bond. Other defects of the same atoms, such as swaps, weren't searched in full. Charge transition levels are thermodynamic, between the lowest shapes and spins found at each charge, and include the weakly screened energy of charging a sheet in vacuum. Of the band gaps, only the screened hybrid's and G₀W₀'s have that energy too, so a level just beyond another method's edge (a negative depth) can be inside a free sheet's gap. The screened hybrid's depths can be a few tenths of an eV too large, as its gap is mostly wider than G₀W₀'s and lacks spin–orbit coupling. A substrate or a dielectric would narrow the gap, and make donors and acceptors shallower. A carrier spreads over the cell if its mean weight on the outer half of the atoms is over 60% of that on all. A charge that is only such a carrier isn't counted, and a method that doesn't hold a charge has no value for its levels. A defect that is positive at mid-gap acts as a donor, and one that is negative as an acceptor, while a neutral one may still be a deep trap. There two charges are given where a level lies within 0.1 eV, and a neutral defect's spread carrier counts as given up. The screening length is 2π times the in-plane polarisability. One-electron levels are Kohn–Sham eigenvalues above that method's valence band, aligned by the far atoms with no charge correction. They're among the ten bands on either side of the last filled one, less those that spread over the cell. Without spin or spin–orbit coupling each holds two electrons. HSE06's solid reservoirs have r²SCAN+rVV10's cells, which are scaled to its own minimum unless they hold layers, chains or molecules. In a limit that is rich in one of the host's elements, the monolayer sets the other's, and no further compound is considered. A method in which the monolayer is unstable against its elements has no such limits. Heights count from the bent sheet, and nearest atoms are in Å from the defect's middle, with z along the normal. Moments are Hirshfeld's. A small v is a vacancy.", "notes": ["Sr_W(0) has another spin within 0.05 eV in HSE06, so its spin is undecided.", "Sr_W(0) ended with other moments in r²SCAN+rVV10 with spin–orbit coupling than it started with.", "Sr_W(-1) has another spin within 0.05 eV in HSE06, so its spin is undecided.", "Sr_W(-1) has opposed moments in HSE06, which favours them, so it may be a broken-symmetry stand-in for the true spin state. Its largest moment is 0.4 μB there, and 0.3 in r²SCAN+rVV10.", "Sr_W(-2) has another spin within 0.05 eV in HSE06, so its spin is undecided.", "Sr_W(-2) has opposed moments in HSE06, which favours them, so it may be a broken-symmetry stand-in for the true spin state. Its largest moment is 0.4 μB there, and 0.3 in r²SCAN+rVV10.", "In r²SCAN+rVV10 the level to the charge +2 lies well inside the valence band, and isn't listed.", "In HSE06 the charge +1 is stable over less than 0.15 eV, which is within the method's error."], "host_values": {"lattice_constants_Å": {"HSE06": [3.287], "r²SCAN+rVV10": [3.299], "rev-vdW-DF2": [3.304]}, "bonds_in_HSE06_Å": {"W–Se": [2.52]}, "band_gap_eV": {"HSE06": 2.08, "screened hybrid": 2.58, "r²SCAN+rVV10": 1.7, "rev-vdW-DF2": 1.6, "r²SCAN+rVV10 with spin–orbit coupling": 1.41, "G₀W₀ from r²SCAN, on HSE06's structure": 2.35}, "valence_band_from_the_vacuum_eV": {"HSE06": -5.47, "screened hybrid": -5.77, "r²SCAN+rVV10": -5.34, "rev-vdW-DF2": -5.31, "r²SCAN+rVV10 with spin–orbit coupling": -5.09}, "static_screening_length_in_r²SCAN+rVV10_Å": 44.1, "formation_energy_eV_per_formula_unit": {"HSE06": -1.94, "r²SCAN+rVV10": -1.62, "rev-vdW-DF2": -1.48}}, "formation_energy_when_neutral_eV": {"from fcc Sr and bcc W": {"HSE06": 3.28, "r²SCAN+rVV10": 2.54, "rev-vdW-DF2": 2.6}, "on the two limits": "They are lower bounds, since a guest's own compounds with the host's elements may form first, which can raise them by several eV.", "W-rich, with Sr from fcc Sr": {"HSE06": 3.28, "r²SCAN+rVV10": 2.54, "rev-vdW-DF2": 2.6}, "Se-rich, with Sr from fcc Sr": {"HSE06": 1.34, "r²SCAN+rVV10": 0.92, "rev-vdW-DF2": 1.12}}, "charge_with_the_Fermi_level_at_mid_gap": {"HSE06": "-1", "screened hybrid": "-1", "r²SCAN+rVV10": "0 or -1", "rev-vdW-DF2": "0 or -1"}, "charges_stable_within_the_gap": {"HSE06": [1, 0, -1, -2], "screened hybrid": [1, 0, -1, -2]}, "charge_transition_levels": [{"transition": "(+1/0)", "from_the_vacuum_eV": {"HSE06": -5.45, "screened hybrid": -5.47, "r²SCAN+rVV10": -5.45, "rev-vdW-DF2": -5.44, "r²SCAN+rVV10 with spin–orbit coupling": -5.34}, "above_the_valence_band_eV": {"HSE06": 0.03, "screened hybrid": 0.3, "r²SCAN+rVV10": -0.1, "rev-vdW-DF2": -0.12, "r²SCAN+rVV10 with spin–orbit coupling": -0.25}, "below_the_conduction_band_eV": {"HSE06": 2.05, "screened hybrid": 2.28, "r²SCAN+rVV10": 1.81, "rev-vdW-DF2": 1.72, "r²SCAN+rVV10 with spin–orbit coupling": 1.67}}, {"transition": "(0/-1)", "from_the_vacuum_eV": {"HSE06": -4.61, "screened hybrid": -4.62, "r²SCAN+rVV10": -4.59, "rev-vdW-DF2": -4.6, "r²SCAN+rVV10 with spin–orbit coupling": -4.53}, "above_the_valence_band_eV": {"HSE06": 0.87, "screened hybrid": 1.14, "r²SCAN+rVV10": 0.76, "rev-vdW-DF2": 0.72, "r²SCAN+rVV10 with spin–orbit coupling": 0.56}, "below_the_conduction_band_eV": {"HSE06": 1.21, "screened hybrid": 1.43, "r²SCAN+rVV10": 0.94, "rev-vdW-DF2": 0.88, "r²SCAN+rVV10 with spin–orbit coupling": 0.85}}, {"transition": "(-1/-2)", "from_the_vacuum_eV": {"HSE06": -3.56, "screened hybrid": -3.59, "r²SCAN+rVV10": -3.63, "rev-vdW-DF2": -3.75, "r²SCAN+rVV10 with spin–orbit coupling": -3.59}, "above_the_valence_band_eV": {"HSE06": 1.92, "screened hybrid": 2.17, "r²SCAN+rVV10": 1.72, "rev-vdW-DF2": 1.56, "r²SCAN+rVV10 with spin–orbit coupling": 1.5}, "below_the_conduction_band_eV": {"HSE06": 0.16, "screened hybrid": 0.4, "r²SCAN+rVV10": -0.01, "rev-vdW-DF2": 0.04, "r²SCAN+rVV10 with spin–orbit coupling": -0.09}}], "agreement_of_the_methods": "HSE06, r²SCAN+rVV10 and rev-vdW-DF2 agree on the sign of the formation energy from the elements, and span 0.74 eV, or 23% of the largest. HSE06, screened hybrid, r²SCAN+rVV10 and rev-vdW-DF2 agree on its charge at mid-gap, though a level lies close to there. From the vacuum, the 4 functionals' (+1/0) levels span 0.03 eV, or 1% of HSE06's gap. From the vacuum, the 4 functionals' (0/-1) levels span 0.03 eV, or 1% of HSE06's gap. From the vacuum, the 4 functionals' (-1/-2) levels span 0.19 eV, or 9% of HSE06's gap.", "states": [{"charge": 1, "method": "HSE06", "net_spin_μB": 1, "structure": "One Sr lies on a site of W, with 6 Se at 2.82 (×4) and 2.84 (×2) Å and 6 W at 3.48 (×4) and 3.51 (×2) Å.", "largest_moments_μB": ["W 0.32", "W 0.32", "W 0.06", "W 0.06", "W 0.06", "Sr 0.05"], "Bader_charges_e": ["Sr +1.31"], "one_electron_levels_in_the_gap_eV": {"HSE06": ["0.10: up, filled, 67% on W, 30% on Se", "0.56: up, empty, 65% on W, 31% on Se", "0.79: up, empty, 53% on W, 41% on Se, 5% on Sr", "1.60: up, empty, 71% on W, 28% on Se", "0.62: down, empty, 65% on W, 31% on Se", "0.74: down, empty, 63% on W, 32% on Se", "1.09: down, empty, 58% on W, 37% on Se, 5% on Sr", "1.80: down, empty, 67% on W, 32% on Se"], "r²SCAN+rVV10 with spin–orbit coupling": ["0.15 (×2): empty", "0.27: empty", "0.33: empty", "0.49: empty", "1.02: empty", "1.25: empty"]}, "charge_correction_eV": 0.7, "nearest_atoms": ["Sr 0.00 0.00 -0.01", "Se 0.00 2.24 1.71", "Se 1.94 -1.12 1.71", "Se 0.00 2.25 -1.72", "Se 1.95 -1.12 -1.72", "Se -1.96 -1.13 1.71", "Se -1.97 -1.13 -1.71", "W 1.68 3.03 0.00", "W 3.47 -0.06 0.00", "W -1.63 3.08 0.00", "W 1.85 -2.95 0.00", "W -1.86 -2.98 0.00", "W -3.51 -0.12 0.00"]}, {"charge": 0, "method": "HSE06", "net_spin_μB": 2, "structure": "One Sr lies on a site of W, with 6 Se at 2.83 Å and 6 W at 3.47 (×5) and 3.48 Å.", "largest_moments_μB": ["W 0.29", "W 0.29", "W 0.26", "W 0.26", "W 0.24", "W 0.24", "Sr 0.10"], "Bader_charges_e": ["Sr +1.30"], "one_electron_levels_in_the_gap_eV": {"HSE06": ["0.18 (×2): up, filled, 68% on W, 30% on Se", "0.69: up, empty, 49% on W, 45% on Se, 6% on Sr", "1.57: up, empty, 72% on W, 27% on Se", "0.93 (×2): down, empty, 66% on W, 30% on Se, 5% on Sr", "1.24: down, empty, 55% on W, 39% on Se, 6% on Sr"], "r²SCAN+rVV10 with spin–orbit coupling": ["0.03 (×2): filled", "0.30 (×2): empty", "0.52 (×2): empty", "1.26 (×2): empty"]}, "nearest_atoms": ["Sr 0.00 0.00 -0.01", "Se -1.95 -1.12 1.71", "Se -0.01 2.24 1.71", "Se 1.94 -1.12 -1.72", "Se 1.94 -1.12 1.72", "Se -0.01 2.25 -1.72", "Se -1.95 -1.12 -1.72", "W 1.81 -2.95 0.00", "W 3.46 -0.09 0.00", "W 1.65 3.05 0.00", "W -1.82 -2.95 0.00", "W -1.65 3.06 0.00", "W -3.47 -0.10 0.00"], "next_states_found": [{"higher_by_eV": {"HSE06": 0.02}, "net_spin_μB": 0, "structure": "One Sr lies on a site of W, with 6 Se at 2.81 (×2) and 2.83 (×4) Å and 6 W at 3.44 (×2), 3.46 (×2) and 3.49 (×2) Å. Its moments are opposed (a broken-symmetry state), so this isn't a true gap between multiplets."}]}, {"charge": -1, "method": "HSE06", "net_spin_μB": 1, "structure": "One Sr lies on a site of W, with 6 Se at 2.82 Å and 6 W at 3.45 (×4) and 3.46 (×2) Å.", "largest_moments_μB": ["W 0.36", "W 0.36", "W 0.35", "W 0.35", "W -0.34", "W -0.34", "Sr 0.05"], "Bader_charges_e": ["Sr +1.28"], "one_electron_levels_in_the_gap_eV": {"HSE06": ["0.21: up, filled, 66% on W, 31% on Se", "0.32: up, filled, 59% on W, 37% on Se", "1.20: up, empty, 59% on W, 35% on Se, 5% on Sr", "1.82: up, empty, 68% on W, 32% on Se", "0.27: down, filled, 62% on W, 34% on Se", "1.13: down, empty, 66% on W, 29% on Se, 5% on Sr", "1.37: down, empty, 57% on W, 38% on Se, 5% on Sr", "2.03: down, empty, 64% on W, 36% on Se"], "r²SCAN+rVV10 with spin–orbit coupling": ["0.10: filled", "0.21: filled", "0.54: empty", "0.60: empty", "0.74: empty", "1.27: empty"]}, "charge_correction_eV": 0.77, "nearest_atoms": ["Sr 0.00 0.00 0.00", "Se -0.02 2.22 -1.73", "Se -1.94 -1.10 -1.73", "Se -0.02 2.23 1.73", "Se -1.94 -1.10 1.74", "Se 1.92 -1.11 1.74", "Se 1.92 -1.11 -1.74", "W 1.79 -2.94 0.00", "W -1.68 3.03 0.00", "W -3.46 -0.06 0.00", "W 3.44 -0.08 0.00", "W 1.63 3.04 0.00", "W -1.82 -2.93 0.00"], "next_states_found": [{"higher_by_eV": {"HSE06": 0.02}, "net_spin_μB": 3, "structure": "One Sr lies on a site of W, with 6 Se at 2.82 Å and 6 W at 3.45 Å."}]}, {"charge": -2, "method": "HSE06", "net_spin_μB": 0, "structure": "One Sr lies on a site of W, with 6 Se at 2.81 Å and 6 W at 3.44 Å.", "largest_moments_μB": ["W -0.40", "W 0.40", "W 0.22", "W -0.22", "W -0.16", "W 0.16"], "Bader_charges_e": ["Sr +1.27"], "one_electron_levels_in_the_gap_eV": {"HSE06": ["0.41: up, filled, 60% on W, 36% on Se", "0.62: up, filled, 64% on W, 31% on Se, 5% on Sr", "1.35: up, empty, 57% on W, 38% on Se, 5% on Sr", "0.41: down, filled, 60% on W, 35% on Se", "0.62: down, filled, 64% on W, 31% on Se, 5% on Sr", "1.35: down, empty, 57% on W, 38% on Se, 5% on Sr"], "r²SCAN+rVV10 with spin–orbit coupling": ["0.20 (×2): filled", "0.42 (×2): filled", "0.76 (×2): empty"]}, "charge_correction_eV": 3.04, "nearest_atoms": ["Sr 0.00 0.00 0.01", "Se -1.91 -1.12 -1.72", "Se 1.91 -1.12 -1.72", "Se -1.91 -1.12 1.74", "Se 1.91 -1.12 1.74", "Se 0.00 2.22 1.74", "Se 0.00 2.21 -1.73", "W -1.74 -2.96 0.01", "W 1.74 -2.96 0.00", "W -3.44 -0.11 0.01", "W 3.44 -0.11 0.00", "W 1.65 3.02 0.00", "W -1.65 3.02 0.00"], "next_states_found": [{"higher_by_eV": {"HSE06": 0.04}, "net_spin_μB": 2, "structure": "One Sr lies on a site of W, with 6 Se at 2.81 Å and 6 W at 3.44 Å."}]}], "run_times": ["r²SCAN+rVV10 single point in our DFT code (48 atoms): 18 s on 4 vCPUs (AMD EPYC).", "r²SCAN+rVV10 rough relaxations of the search, up to eight in turn, in our DFT code, 19 runs (48 atoms): 66 to 955 s each on 4 vCPUs (AMD EPYC 9755).", "relaxations with a learned potential, and not DFT (48 atoms): 3 s on one shared H100.", "r²SCAN+rVV10 single point in our DFT code, 6 runs (108 atoms): 36 to 181 s each on 16 vCPUs (AMD EPYC, AMD EPYC 9755).", "r²SCAN+rVV10 relaxation in our DFT code, 10 runs (108 atoms): 111 to 311 s each on 16 vCPUs (AMD EPYC 9755, Intel Xeon 6975P-C).", "HSE06 single point in our DFT code (108 atoms): 14 s on one H200.", "HSE06 relaxation in our DFT code, 10 runs (108 atoms): 16 to 33 s each on one H100.", "HSE06 search for a lower electronic state in our DFT code, 4 runs (108 atoms): 43 to 55 s each on one H100.", "r²SCAN+rVV10 search for a lower electronic state in our DFT code, 5 runs (108 atoms): 363 to 3,507 s each on 16 vCPUs (AMD EPYC 9755, Intel Xeon 6975P-C).", "screened hybrid single point in our DFT code (108 atoms): 24 s on one H100.", "screened hybrid single point with a search for a lower electronic state in our DFT code, 4 runs (108 atoms): 110 to 133 s each on one H100.", "rev-vdW-DF2 single point in our DFT code (108 atoms): 27 s on 16 vCPUs (AMD EPYC).", "rev-vdW-DF2 relaxation with a search for a lower electronic state in our DFT code, 4 runs (108 atoms): 313 to 464 s each on 16 vCPUs (AMD EPYC 9755).", "r²SCAN+rVV10 spin–orbit single point in our DFT code (108 atoms): 14 s on one H100.", "r²SCAN+rVV10 spin–orbit single point with a search for a lower electronic state in our DFT code, 4 runs (108 atoms): 43 to 254 s each on one H100."]}